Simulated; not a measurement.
{"formula": "Ni2SbTe", "space_group": "P-3m1", "property": "relaxed structure and formation energy", "method": {"name": "r²SCAN+rVV10", "program": "dft", "known_error": "On layered crystals in our tests, it missed measured formation enthalpies by 0.08 eV per atom and volumes by 1.9% on average. Its competing phases and elements may have used any of our builds. Put on one zero, their energies agreed within 0.13 meV per atom in nine of ten, but about one magnetic run in fifty ended in another state."}, "notes": ["A learned potential took the relaxation's first steps, and DFT finished it. No distortion of lower symmetry was looked for, except any that an order of spins or orbitals brings, so the crystal may be unstable against one.", "The values with spin–orbit coupling rest on a further run, with no atom moved. All the others leave it out.", "The hull is built from a list of measured and predicted phases of these elements, in the same method. Most of those were relaxed by a learned potential and then loosely by DFT, which in a few left the potential's cell as it was.", "In our tests the cohesive energies of 22 transition metals missed by 0.4 eV per atom on average, and a compound carries its elements' errors in proportion.", "The states at the Fermi level are averaged over about 0.1 eV.", "A label such as Ni1 counts that element's sites, in the structure's order.", "The formation energy is relative to ferromagnetic fcc Ni, rhombohedral Sb and trigonal Te."], "values": {"formation_energy_eV_per_atom": -0.156, "energy_above_hull_meV_per_atom": 95, "cohesive_energy_eV_per_atom": 3.94, "band_gap_eV": 0.0, "states_at_fermi_level_per_eV_per_atom": 0.58, "unenhanced_sommerfeld_coefficient_mJ_per_K2_per_mol_of_atoms": 1.37, "density_g_per_cm3": 8.03, "volume_Å3_per_atom": 18.96, "magnetic_order": "none", "formation_energy_with_spin_orbit_eV_per_atom": -0.152, "band_gap_with_spin_orbit_eV": 0.0, "states_at_fermi_level_with_spin_orbit_per_eV_per_atom": 0.59, "dimensions_of_bonding": 2, "is_polar": false, "nearest_neighbours_Å": {"Ni–Ni": 2.46, "Ni–Sb": 2.49, "Ni–Te": 2.54}, "neighbours": {"Ni1": "4 Ni (3 at 2.46 and 1 at 2.62 Å) and 3 Sb at 2.49 Å", "Ni2": "3 Te at 2.54 Å, 1 Ni at 2.62 Å and 3 Sb at 2.64 Å", "Sb": "6 Ni (3 at 2.49 and 3 at 2.64 Å)", "Te": "3 Ni at 2.54 Å [TeNi₃ trigonal pyramid]"}, "shortest_distances_of_other_pairs_Å": {"Sb–Sb": 3.44}, "lowest_mixture_of_other_formulas": [{"formula": "Ni2SbTe2", "space_group": "P6_3/mmc", "share_of_atoms": 0.417, "formation_energy_eV_per_atom": -0.285, "structure_is_from": "the Materials Project"}, {"formula": "Ni5SbTe2", "space_group": "I4/mmm", "share_of_atoms": 0.333, "formation_energy_eV_per_atom": -0.192, "structure_is_from": "Alexandria"}, {"formula": "NiSb", "space_group": "P6_3/mmc", "share_of_atoms": 0.25, "formation_energy_eV_per_atom": -0.273, "structure_is_from": "the Materials Project"}], "energy_above_that_mixture_meV_per_atom": 95}, "structure": {"cell": {"a": 3.803, "c": 12.106}, "sites": [["Ni", "2d", "1/3", "2/3", 0.0459], ["Ni", "2d", "1/3", "2/3", 0.2624], ["Sb", "2c", 0, 0, 0.1421], ["Te", "2d", "1/3", "2/3", 0.6329]], "relaxed_in": "r²SCAN+rVV10", "before_relaxation": {"source": "a calculated one from the Alexandria database", "space_group": "P-3m1", "cell": {"a": 3.864, "c": 12.203}, "sites": [["Ni", "2d", "1/3", "2/3", 0.045], ["Ni", "2d", "1/3", "2/3", 0.2621], ["Sb", "2c", 0, 0, 0.1423], ["Te", "2d", "1/3", "2/3", 0.6351]]}}, "notes_on_the_results": {"notes": ["Through its 3 Te, Ni2 shares corners with 6 Ni (Ni–Te–Ni 97°). That count leaves out Sb.", "The strongest bonds, judged by their lengths, form layers, and the shortest contact between those is Te–Te at 3.89 Å.", "Another structure of this formula, one from the Materials Project in space group P-6m2, lies 62 meV per atom below the crystal. That structure has a formation energy of −0.219 eV per atom and 17.5 Å³ per atom, and is listed with 4 atoms in its primitive cell. On its own mesh of k-points, that structure's gap is zero in r²SCAN+rVV10.", "No lower state came from starting with parallel or opposed spins."]}, "run_times": {"relaxation_and_ground_state": ["The learned potential PET-OMat, first guess at the structure, which DFT may not use (8 atoms): 10 s on 4 vCPUs (AMD EPYC).", "r²SCAN+rVV10 single point, 9 runs (8 atoms): from 10 s (72 k-points, spin-polarised) to 21 s (225 k-points, spin-polarised, light settings) on 4 vCPUs (Intel Xeon), summing to 2.2 min.", "r²SCAN+rVV10 single point, 2 runs (16 atoms, 144 k-points, spin-polarised, light settings): 10 to 17 s each on 16 vCPUs (Intel Xeon).", "r²SCAN+rVV10 relaxation, 2 runs (8 atoms): 11 s (676 k-points, 5 steps) and 13 s (400 k-points, 7 steps) on 16 vCPUs (Intel Xeon).", "r²SCAN+rVV10 single point with band energies (8 atoms, 400 k-points, bands at 206 k-points): 16 s on 16 vCPUs (Intel Xeon).", "r²SCAN+rVV10 single point with density of states (8 atoms, 144 k-points, 1,152-point k-mesh for the density of states): 8 s on 16 vCPUs (Intel Xeon).", "r²SCAN+rVV10+SOC single point with density of states (8 atoms, 144 k-points, 1,152-point k-mesh for the density of states): 21 s on 16 vCPUs (Intel Xeon).", "Together these used 35 vCPU-minutes."]}}